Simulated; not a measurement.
{"formula": "NaTl3Te2", "space_group": "C2/m", "property": "orbital make-up of the electronic states", "method": {"name": "r²SCAN+rVV10, with Löwdin's projections of the states", "program": "our DFT code", "known_error": "In our tests on 61 crystals, our DFT code and VASP agreed within 0.05 eV on a centre and 1 point on a share nine times in ten, but another choice of orbitals often changes a share by 10 to 60% of itself, and typically moves a centre by 0.1 eV, or by 0.3 for an early metal's d and 0.7 for a metal's p."}, "notes": ["Our DFT code projects the states on free atoms' orbitals, made orthogonal by Löwdin's method, and our own script averages over energy, so counts and shares are approximate.", "A shell's centre is the mean energy of the middle 80% of its filled states, over all its element's atoms, and its marks are the means around their 10% and 90% points. Its count includes its share of the bonds, so a formally empty shell has one too.", "Energies are from the valence-band top, and states are counted down to −17 eV. A shell may have gaps between its marks, so its centre is a mean and needn't be a level. Weight in a distant band can pull a mark far out, and the centre too.", "The shares of the highest filled and the lowest empty state are means over any states that are degenerate with them. Those within 0.3 eV can differ, since a flatter band nearby can outweigh that state.", "The rest of the states lies in shells that aren't named, such as most elements' outer s, or in no orbital, as between the atoms. Most metals' empty p shells aren't projected on, so their neighbours' counts and shares take in part of that weight.", "These states are calculated without spin–orbit coupling, which would split Te 5p and Tl 6p.", "The remaining notes are on the crystal's structure and ground state.", "Without spin–orbit coupling, a narrow gap in r²SCAN+rVV10 of a compound of Sb, Te, Hg or Tl can be too wide as well as too narrow.", "With spin–orbit coupling a gap in r²SCAN+rVV10 is usually too narrow, so it needn't be nearer the real one than the gap without."], "values": {"filled_shells": {"Tl 6s": {"electrons_per_atom": 1.8, "centre_eV": -5.25, "lower_mark_eV": -6.9, "upper_mark_eV": -1.3}, "Tl 6p": {"electrons_per_atom": 1.2, "centre_eV": null, "lower_mark_eV": null, "upper_mark_eV": -1.0}, "Te 5s": {"electrons_per_atom": 1.7, "centre_eV": -10.61, "lower_mark_eV": -11.8, "upper_mark_eV": -8.2}, "Te 5p": {"electrons_per_atom": 4.6, "centre_eV": -1.86, "lower_mark_eV": -4.7, "upper_mark_eV": -0.8}}, "shares_within_0.3_eV_of_the_valence_band_top_percent": {"Te 5p": 64, "Tl 6s": 24, "Tl 6p": 9, "the rest": 2}, "shares_within_0.3_eV_of_the_conduction_band_bottom_percent": {"Tl 6p": 77, "Te 5s": 7, "Te 5p": 7, "Tl 6s": 4, "the rest": 4}, "shares_of_the_highest_filled_state_percent": {"Te 5p": 67, "Tl 6s": 25, "Tl 6p": 7, "the rest": 2}, "shares_of_the_lowest_empty_state_percent": {"Tl 6p": 81, "Te 5s": 8, "Tl 6s": 4, "Te 5p": 4, "the rest": 3}}, "structure": {"cell": {"a": 17.339, "b": 4.683, "c": 12.246, "beta": 119.19}, "sites": [["Na", "4i", 0.0837, 0, 0.1707], ["Tl", "4i", 0.1525, 0, 0.5411], ["Tl", "4i", 0.2707, 0, 0.8669], ["Tl", "4i", 0.4287, 0, 0.2682], ["Te", "4i", 0.1161, 0, 0.9419], ["Te", "4i", 0.3657, 0, 0.6478]], "relaxed_in": "r²SCAN+rVV10", "starting_structure": "a calculated one from the Alexandria database"}, "ground_state": {"method": "r²SCAN+rVV10", "program": "our DFT code", "energy_above_hull_meV_per_atom": 68, "magnetic_order": "none"}, "notes_on_the_results": {"notes": ["Part of Tl 6p lies far down, among the s bands, which pull its lower mark down to −10.1 eV, and can pull its centre too, which comes out at −3.21 eV, so neither is given as a value."]}, "run_times": {"this_property": ["Our DFT code, r²SCAN+rVV10 single point with density of states (12 atoms, 7×7×7 k-mesh, 13×13×13 k-mesh for the density of states): 3.2 min on 16 vCPUs (Intel Xeon)."]}}